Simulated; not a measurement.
{"formula": "Ti6MnSn2", "space_group": "P-62m", "property": "altermagnetism and spin splitting", "method": {"name": "r²SCAN", "program": "dft", "known_error": "Its classing of a given order agreed with a second analysis for all 137 antiferromagnets in our tests, so it is as sure as the calculated order and structure."}, "notes": ["The values leave out spin–orbit coupling.", "The remaining notes are on the crystal's structure and ground state.", "r²SCAN can give a metal moments that are too large, or that the real one lacks, and can choose the wrong order."], "caution": "The crystal's structure or ground state is in some doubt; see the notes after the results.", "values": {"is_altermagnet": false, "largest_spin_moment_within_a_sphere_μB": 1.19}, "structure": {"cell": {"a": 7.591, "c": 3.183}, "sites": [["Ti", "3f", 0.3704, 0, 0], ["Ti", "3g", 0.756, 0, 0.5], ["Mn", "1a", 0, 0, 0], ["Sn", "2d", "1/3", "2/3", 0.5]], "relaxed_in": "r²SCAN", "starting_structure": "a calculated one from the Open Quantum Materials Database"}, "ground_state": {"method": "r²SCAN", "program": "dft", "energy_above_hull_meV_per_atom": 51, "magnetic_order": "antiferromagnetic"}, "notes_on_the_results": {"notes": ["In the calculated order, spins are opposed in all of the Mn–Ti1 pairs at 2.81 Å and in all of the Mn–Mn pairs at 3.18 Å. An element's sites are numbered as they come in the structure. The real crystal's pattern can be another.", "It isn't an altermagnet, since a translation takes one spin's atoms to the other's, which makes the two spins' bands the same at every k-point. None of the orders that were searched is one.", "The remaining notes are on the crystal's structure and ground state.", "In its magnetic order, a distortion strains the crystal by up to 0.5% and shifts atoms by up to 0.08 Å, which is averaged out in the structure that is given."]}}